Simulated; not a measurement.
{"stack_from_the_bottom_up": "NiSi(010) | 7 atomic planes of Ta-terminated rock-salt TaN(111) | NiSi(010)", "subject": "The electrical resistance and the adhesion of a thin crystalline layer between two conductors, as at the floor of a via in a chip's wiring.", "series": ["Conductors on both sides of 7 atomic planes of Ta-terminated rock-salt TaN(111) (what changes is the conductor, and with it the match of the lattices)", "Liners between two crystals of NiSi(010) (what changes is the liner, which is one sheet, a film of about 1 nm, or a few such films)"], "method": {"structure": "Plane-wave PAW r²SCAN in our DFT code, at 0 K, with a smooth cutoff centred on 510 eV and no spin–orbit coupling. The slab has 242 atoms and 85 Å², with vacuum beyond it and a dipole correction. Its crystals share one plane lattice, at which each bulk was relaxed along the normal. Each lead's outer planes keep that bulk's spacing, and the upper ones move as one block. The rest was relaxed with 10 k-points in the plane and 0.2 eV of Gaussian smearing, without spin.", "search": "The learned potentials PET-MAD-XS and PET-MAD proposed forms, in 1,215 relaxations and short anneals. Those varied each crystal's translation and twin, and the number of each lead's atoms at its face (by whole formula units), which come from or go to its bulk. The first, independent searches ended 0.00 and 0.02 J/m² over PET-MAD's lowest, and others went on from their forms, so a lower one may well exist. r²SCAN relaxed 7 forms, and the lowest that kept both leads' crystals whole is given. The faces, their terminations and orientation, and the repeat were chosen, and not searched. The interfaces were kept sharp, so mixing and reaction weren't tried. A separate search, which let N move, follows the structure.", "resistance": "Landauer transmission at zero bias between two semi-infinite perfect crystals, from plane-wave PAW DFT in our DFT code, in r²SCAN, PBEsol and LAK (the meta-GGA of Lebeda, Aschebrock and Kümmel), all on one structure. The junction's potential comes from a slab of 386 atoms, with about 15 Å or more of each crystal, k-points that span 38 Å or more, a Gaussian smearing of 0.1 eV and no search for lower electronic states. Each crystal's potential comes from a bulk run of its own. The plane waves fade out smoothly around 510 eV in r²SCAN, 480 eV in PBEsol and 570 eV in LAK. The conductance per area, G, is averaged over the electrons' energies at 300 K, with the atoms at rest, and is summed over 56 inequivalent k-points in r²SCAN, on a fixed mesh of 18×6. With G₁ and G₂ the perfect crystals' ballistic conductances, the specific resistance is 1/G − (1/G₁ + 1/G₂)/2, a formula that takes the arriving electrons' directions to be randomised. 1 fΩ m² is 10⁻¹⁵ Ω m².", "adhesion": "The work of adhesion parts two materials. A bare lead is left with a perfect, pure face, for which any atoms come from or go to its bulk, and a film stays on its other side. The stack has the same layers from both ends, so only its upper side was parted. Each half keeps the stack's plane lattice, and was shaken and relaxed by r²SCAN, with no search for reconstructions. The energies are single points with 22 k-points and 0.15 eV of smearing, extrapolated to none, each with a search for lower electronic states, which tries other magnetic orders in r²SCAN only. PBEsol and RPBE use r²SCAN's structures, scaled evenly to their own mean volume of the two leads."}, "checks_and_errors": {"resistance": "This method missed its lab check. On sharp joins of 27 pairs of elemental metals, the main method differed from the resistances measured in cold, mostly sputtered multilayers by a factor of 1.8 on average, with 16 too high, and several off by over threefold. A magnet counted by a quarter of the sum of its two spins' resistances. Without the 4 pairs that mix most in those samples the mean factor was 1.6. Where two pairs' measurements differ by over 75%, it ordered them rightly 83% of the time. Through a layer of h-BN it was many orders of magnitude under the one measurement, whose transferred sheet may not have been in clean contact. We found no usable measurement for a conducting liner, a residue or a compound's join. As a second code, SIESTA with TBtrans repeated 88 of our smaller junctions in PBEsol, on the same structures and by the same formula. Of those, 53 had a liner or residue, and 81 were drawn at random. It gave no result on 2 more. It hadn't finished 2 more. Our DFT code's whole resistance differed from SIESTA's by a median 1.9%, and by at most 17%.", "adhesion": "Works of adhesion missed our lab check, on 12 similar pairs, nearly all with Cu. Clean cells at 0 K differed from the measurements, most of which were made hot, by 99% of their size on average (10 too high).", "our_tests_of_these_stacks": "In 12 stacks, longer leads with refined k-points moved the resistance by under 4%, but by 9% through graphene. In eight, denser k-points moved the work by under 1%. Relaxing 4 Å more of each lead moved the work by up to 3%, and the resistance by up to 4% in six joins and by 5, 9 and 21% through three crystalline films. In 11 such stacks drawn at random, a search of twice the effort from another seed found a form over 0.01 J/m² lower once, by 0.08 J/m². The match matters more: Mo(001) | TiN(001) | Mo(001) had about three times the resistance and twice the adhesion with Mo[100] along TiN[110], atom for atom, as with their cube axes aligned, at 8:9 cells. ", "limits": "The film has no vacancies or grain boundaries, and its atoms are at rest, so it lacks a real film's own resistivity, and its resistance needn't rise with its thickness. A real liner is often amorphous, off its formula or oxidised. A small repeat has no widely spaced misfit dislocations, and fixes the crystals' orientation and strain. The given work keeps TaN's Ta face ideal, both in the stack and bare, though the bare face is only a local minimum. "}, "layers_in_r²SCAN": {"lower NiSi": {"crystal": "MnP type", "axes_of_its_indices_A": [5.1, 3.3, 5.6], "surface_cells": 3, "principal_strains_in_the_plane_percent": [0.5, -1.1], "strain_along_the_normal_percent": 0.4}, "TaN": {"crystal": "rock salt", "surface_cells": 10, "principal_strains_in_the_plane_percent": [2.3, -0.9], "height_from_its_lowest_atom_to_its_highest_A": 7.84, "mean_and_largest_distance_of_an_atom_from_its_crystal's_site_A": [0.2, 0.33], "least_angle_between_its_closest_rows_of_metal_or_Si_atoms_and_those_of_the_crystal_below_deg": 7}, "upper NiSi": {"crystal": "MnP type", "axes_of_its_indices_A": [5.1, 3.3, 5.6], "surface_cells": 3, "principal_strains_in_the_plane_percent": [0.5, -1.1], "strain_along_the_normal_percent": 0.4, "least_angle_between_its_closest_rows_of_metal_or_Si_atoms_and_those_of_the_crystal_below_deg": 7}, "atoms_added_to_the_lower_and_the_upper_lead's_perfect_face": [2, 2]}, "resistance": {"by_method": {"r²SCAN": {"specific_resistance_fOhm_m2": 3.49, "conductance_per_fOhm_m2": 0.1887, "perfect_crystal's_ballistic_conductance_per_fOhm_m2": 0.551, "percent_of_channels_reflected": 65.8, "change_in_the_resistance_on_every_other_k_point_percent": 1.1}, "PBEsol": {"specific_resistance_fOhm_m2": 3.4, "conductance_per_fOhm_m2": 0.1932, "perfect_crystal's_ballistic_conductance_per_fOhm_m2": 0.564, "percent_of_channels_reflected": 65.7, "change_in_the_resistance_on_every_other_k_point_percent": 0.5}, "LAK": {"specific_resistance_fOhm_m2": 3.54, "conductance_per_fOhm_m2": 0.1862, "perfect_crystal's_ballistic_conductance_per_fOhm_m2": 0.547, "percent_of_channels_reflected": 66.0, "change_in_the_resistance_on_every_other_k_point_percent": -1.0}}, "range_across_methods_as_percent_of_their_mean": 4.1, "what_it_adds_to_a_via_of_10_by_10_nm_in_r²SCAN_ohm": 34.9}, "adhesion": {"TaN | upper NiSi": {"work_of_adhesion_J_m2": {"r²SCAN": 4.25, "PBEsol": 4.48, "RPBE": 3.62}, "work_functions_of_the_parted_faces_in_r²SCAN_eV": {"lower half": 4.86, "upper half": 4.86}}}, "other_low_forms": [{"r²SCAN_energy_over_the_given_form_J_m2": 0.023, "r²SCAN_specific_resistance_fOhm_m2": 3.52}], "with_copper_for_comparison": {"Cu(111) | 7 atomic planes of Ta-terminated rock-salt TaN(111) | Cu(111)": {"specific_resistance_fOhm_m2": {"r²SCAN": 2.15, "PBEsol": 2.08, "LAK": 2.22}, "least_work_of_adhesion_J_m2": {"r²SCAN": 4.02, "PBEsol": 4.27, "RPBE": 3.26}, "notes": ["These values are for the TaN's ideal Ta face. The lowest form that we found with N moved out from beneath such a face (2 N at the lower face and 2 N at the upper face, where each plane has 9 sites) is 0.63 J/m² lower in r²SCAN (8% of the two interfaces' summed works). Its resistance in fΩ m² is 3.26 in r²SCAN, 3.02 in PBEsol and 3.39 in LAK. Parting that form where it has such N takes 3.08 and 3.06 J/m² in r²SCAN, counted to bare TaN that keeps the moved N, and not to the ideal bare face, which mostly lies higher. That form also has the other twin and another number of atoms at a conductor's face."]}}, "bonds_and_charges_in_r²SCAN": {"lower NiSi | TaN": {"spacing_of_the_two_first_layers_A": 2.1, "their_ranges_of_heights_A": [0.42, 0.3], "pairs_of_the_two_materials": {"Si-N": {"shortest_A": 3.38}, "Si-Ta": {"shortest_A": 2.51, "within_3.07_A": {"per_nm2": 22.4, "mean_A": 2.75}}, "Ni-N": {"shortest_A": 3.28}, "Ni-Ta": {"shortest_A": 2.56, "within_3.3_A": {"per_nm2": 23.6, "mean_A": 2.79}}}, "atoms_at_the_interface": {"lower NiSi": {"Si": {"atoms": 7, "mean_bader_charge_e": 0.04}, "Ni": {"atoms": 7, "mean_bader_charge_e": -0.78}}, "TaN": {"Ta": {"atoms": 10, "mean_bader_charge_e": 1.34}}}}, "TaN | upper NiSi": {"spacing_of_the_two_first_layers_A": 2.1, "their_ranges_of_heights_A": [0.3, 0.42], "pairs_of_the_two_materials": {"N-Si": {"shortest_A": 3.38}, "N-Ni": {"shortest_A": 3.28}, "Ta-Si": {"shortest_A": 2.51, "within_3.07_A": {"per_nm2": 22.4, "mean_A": 2.75}}, "Ta-Ni": {"shortest_A": 2.56, "within_3.3_A": {"per_nm2": 23.6, "mean_A": 2.79}}}, "atoms_at_the_interface": {"TaN": {"Ta": {"atoms": 10, "mean_bader_charge_e": 1.34}}, "upper NiSi": {"Si": {"atoms": 7, "mean_bader_charge_e": 0.04}, "Ni": {"atoms": 7, "mean_bader_charge_e": -0.78}}}}, "the leads' deeper relaxed planes": {"lower NiSi": {"Si": {"atoms": 18, "mean_bader_charge_e": 0.54}, "Ni": {"atoms": 18, "mean_bader_charge_e": -0.51}}, "upper NiSi": {"Si": {"atoms": 18, "mean_bader_charge_e": 0.54}, "Ni": {"atoms": 18, "mean_bader_charge_e": -0.51}}}, "net_bader_charge_e_per_nm2": {"lower NiSi": -5.4, "TaN": 10.9, "upper NiSi": -5.4}}, "notes": ["These values are for the TaN's ideal Ta face. The lowest form that we found with N moved out from beneath such a face (2 N at the lower face and 2 N at the upper face, where each plane has 10 sites) is 0.12 J/m² lower in r²SCAN (1.4% of the two interfaces' summed works). Single points by PBEsol find no clear gain. Its resistance in fΩ m² is 4.66 in r²SCAN, 4.29 in PBEsol and 4.96 in LAK. Parting that form where it has such N takes 3.29 J/m² in r²SCAN, counted to bare TaN that keeps the moved N, and not to the ideal bare face, which mostly lies higher."], "structure": {"about": "The relaxed slab. Its first 36 atoms and its next 36 are perfect crystal, which the lower and the upper lead continue.", "cell_A": [[5.5084, 0.0, 0.0], [0.0, 15.4037, 0.0], [0.0, 0.0, 46.0]], "atoms_A": [["Si", 1.246, 4.18, 9.857], ["Si", 1.246, 14.449, 9.857], ["Si", 1.246, 9.314, 9.857], ["Si", 4.936, 1.612, 9.857], ["Si", 4.936, 11.881, 9.857], ["Si", 4.936, 6.747, 9.857], ["Ni", 3.433, 5.055, 9.857], ["Ni", 3.433, 15.324, 9.857], ["Ni", 3.433, 10.189, 9.857], ["Ni", 2.749, 2.487, 9.857], ["Ni", 2.749, 12.756, 9.857], ["Ni", 2.749, 7.622, 9.857], ["Si", 4.0, 3.443, 8.179], ["Si", 4.0, 13.713, 8.179], ["Si", 4.0, 8.578, 8.179], ["Si", 2.182, 0.876, 8.179], ["Si", 2.182, 11.145, 8.179], ["Si", 2.182, 6.011, 8.179], ["Ni", 0.678, 2.568, 8.179], ["Ni", 0.678, 12.838, 8.179], ["Ni", 0.678, 7.703, 8.179], ["Ni", -0.005, 0.001, 8.179], ["Ni", -0.005, 10.27, 8.179], ["Ni", -0.005, 5.136, 8.179], ["Si", 1.246, 4.18, 6.5], ["Si", 1.246, 14.449, 6.5], ["Si", 1.246, 9.314, 6.5], ["Si", 4.936, 1.612, 6.5], ["Si", 4.936, 11.881, 6.5], ["Si", 4.936, 6.747, 6.5], ["Ni", 3.433, 5.055, 6.5], ["Ni", 3.433, 15.324, 6.5], ["Ni", 3.433, 10.189, 6.5], ["Ni", 2.749, 2.487, 6.5], ["Ni", 2.749, 12.756, 6.5], ["Ni", 2.749, 7.622, 6.5], ["Ni", 0.005, 12.495, 35.362], ["Ni", 0.005, 7.36, 35.362], ["Ni", 0.005, 2.226, 35.362], ["Ni", 0.689, 15.062, 35.362], ["Ni", 0.689, 9.928, 35.362], ["Ni", 0.689, 4.793, 35.362], ["Si", 2.192, 13.37, 35.362], ["Si", 2.192, 8.235, 35.362], ["Si", 2.192, 3.101, 35.362], ["Si", 4.01, 0.533, 35.362], ["Si", 4.01, 10.803, 35.362], ["Si", 4.01, 5.668, 35.362], ["Ni", 2.759, 14.981, 37.041], ["Ni", 2.759, 9.846, 37.041], ["Ni", 2.759, 4.712, 37.041], ["Ni", 3.443, 2.144, 37.041], ["Ni", 3.443, 12.414, 37.041], ["Ni", 3.443, 7.279, 37.041], ["Si", 4.946, 14.106, 37.041], ["Si", 4.946, 8.971, 37.041], ["Si", 4.946, 3.837, 37.041], ["Si", 1.256, 1.269, 37.041], ["Si", 1.256, 11.539, 37.041], ["Si", 1.256, 6.404, 37.041], ["Ni", 0.005, 12.495, 38.719], ["Ni", 0.005, 7.36, 38.719], ["Ni", 0.005, 2.226, 38.719], ["Ni", 0.689, 15.062, 38.719], ["Ni", 0.689, 9.928, 38.719], ["Ni", 0.689, 4.793, 38.719], ["Si", 2.192, 13.37, 38.719], ["Si", 2.192, 8.235, 38.719], ["Si", 2.192, 3.101, 38.719], ["Si", 4.01, 0.533, 38.719], ["Si", 4.01, 10.803, 38.719], ["Si", 4.01, 5.668, 38.719], ["Si", 1.355, 4.12, 16.787], ["Si", 1.249, 14.371, 16.729], ["Si", 2.188, 8.747, 16.696], ["Si", 5.102, 1.353, 16.829], ["Si", 4.631, 11.718, 16.637], ["Si", 3.934, 5.697, 16.65], ["Ni", 4.735, 3.638, 16.948], ["Ni", 3.454, 15.197, 16.651], ["Ni", 4.377, 9.387, 16.805], ["Ni", 2.699, 2.356, 16.576], ["Ni", 2.615, 12.63, 16.529], ["Ni", 1.848, 6.339, 16.814], ["Si", 4.003, 3.403, 14.833], ["Si", 3.943, 13.647, 14.968], ["Si", 4.025, 8.673, 14.685], ["Si", 2.177, 0.805, 14.99], ["Si", 2.177, 11.156, 14.801], ["Si", 2.203, 6.046, 14.655], ["Ni", 0.655, 2.534, 15.02], ["Ni", 0.584, 12.83, 14.992], ["Ni", 0.758, 7.795, 14.856], ["Ni", 0.011, 15.352, 14.978], ["Ni", 5.495, 10.348, 14.699], ["Ni", 0.037, 5.183, 14.986], ["Si", 1.213, 4.132, 13.275], ["Si", 1.208, 14.436, 13.269], ["Si", 1.28, 9.333, 13.163], ["Si", 4.961, 1.571, 13.296], ["Si", 4.934, 11.961, 13.198], ["Si", 4.958, 6.724, 13.252], ["Ni", 3.461, 4.988, 13.168], ["Ni", 3.415, 15.302, 13.268], ["Ni", 3.432, 10.255, 13.124], ["Ni", 2.732, 2.433, 13.246], ["Ni", 2.729, 12.789, 13.186], ["Ni", 2.77, 7.633, 13.124], ["Si", 4.001, 3.396, 11.541], ["Si", 3.993, 13.743, 11.526], ["Si", 4.042, 8.579, 11.497], ["Si", 2.192, 0.859, 11.554], ["Si", 2.156, 11.185, 11.495], ["Si", 2.166, 5.976, 11.52], ["Ni", 0.672, 2.554, 11.563], ["Ni", 0.669, 12.878, 11.516], ["Ni", 0.692, 7.695, 11.521], ["Ni", -0.001, 0.016, 11.563], ["Ni", 5.502, 10.295, 11.519], ["Ni", -0.005, 5.116, 11.544], ["Ta", 0.484, 2.753, 18.992], ["Ta", 3.07, 4.378, 18.767], ["Ta", 0.321, 5.866, 18.962], ["Ta", 3.329, 7.519, 18.711], ["Ta", 0.452, 9.082, 18.955], ["Ta", 3.181, 10.668, 18.69], ["Ta", 0.528, 12.203, 18.841], ["Ta", 3.22, 13.64, 18.804], ["Ta", 0.329, 15.201, 18.911], ["Ta", 3.25, 1.325, 18.849], ["N", 1.431, 4.37, 20.155], ["N", 3.887, 5.921, 20.135], ["N", 1.504, 7.503, 19.974], ["N", 3.916, 9.07, 20.106], ["N", 1.51, 10.692, 20.081], ["N", 4.028, 12.118, 20.134], ["N", 1.512, 13.709, 20.091], ["N", 3.998, 15.182, 20.204], ["N", 1.524, 1.213, 20.078], ["N", 3.956, 2.848, 20.15], ["Ta", 2.13, 2.786, 21.492], ["Ta", 5.003, 4.399, 21.161], ["Ta", 2.095, 5.993, 21.448], ["Ta", 5.034, 7.465, 21.193], ["Ta", 2.113, 9.079, 21.44], ["Ta", 5.072, 10.512, 21.156], ["Ta", 2.168, 12.189, 21.543], ["Ta", 5.114, 13.637, 21.249], ["Ta", 2.178, 15.204, 21.546], ["Ta", 5.116, 1.329, 21.298], ["N", 3.224, 4.368, 22.552], ["N", 0.092, 5.924, 22.62], ["N", 3.252, 7.523, 22.507], ["N", 0.086, 9.007, 22.638], ["N", 3.266, 10.613, 22.57], ["N", 0.175, 12.069, 22.65], ["N", 3.355, 13.675, 22.583], ["N", 0.189, 15.159, 22.714], ["N", 3.35, 1.352, 22.601], ["N", 0.214, 2.912, 22.669], ["Ta", 3.944, 2.879, 24.058], ["Ta", 1.31, 4.491, 23.731], ["Ta", 3.833, 5.95, 23.923], ["Ta", 1.263, 7.477, 23.674], ["Ta", 3.835, 9.044, 23.972], ["Ta", 1.273, 10.492, 23.677], ["Ta", 3.877, 12.169, 24.064], ["Ta", 1.328, 13.603, 23.78], ["Ta", 3.916, 15.215, 24.029], ["Ta", 1.345, 1.288, 23.771], ["N", 4.991, 4.43, 25.071], ["N", 1.916, 6.065, 25.143], ["N", 4.952, 7.499, 25.016], ["N", 1.929, 8.973, 25.129], ["N", 4.921, 10.563, 25.086], ["N", 1.931, 11.99, 25.14], ["N", 5.034, 13.611, 25.114], ["N", 1.936, 15.179, 25.246], ["N", 5.062, 1.358, 25.086], ["N", 2.009, 2.908, 25.069], ["Ta", 0.369, 2.9, 26.455], ["Ta", 2.955, 4.525, 26.228], ["Ta", 0.19, 5.953, 26.372], ["Ta", 3.112, 7.481, 26.31], ["Ta", 0.221, 9.041, 26.415], ["Ta", 2.912, 10.479, 26.38], ["Ta", 0.259, 12.013, 26.53], ["Ta", 2.989, 13.599, 26.265], ["Ta", 0.112, 15.163, 26.509], ["Ta", 3.119, 1.411, 26.258], ["Si", 5.406, 7.457, 16.933], ["Ni", 1.128, 10.691, 16.827], ["Si", 2.083, 3.16, 28.435], ["Si", 2.189, 8.312, 28.49], ["Si", 1.253, 13.935, 28.525], ["Si", 3.847, 5.925, 28.392], ["Si", 4.316, 10.966, 28.583], ["Si", 5.012, 1.58, 28.571], ["Ni", 4.212, 3.64, 28.273], ["Ni", 5.492, 7.486, 28.57], ["Ni", 4.573, 13.294, 28.415], ["Ni", 0.738, 4.923, 28.646], ["Ni", 0.824, 10.053, 28.69], ["Ni", 1.591, 0.941, 28.406], ["Si", 4.943, 3.877, 30.388], ["Si", 5.003, 9.037, 30.251], ["Si", 4.92, 14.012, 30.534], ["Si", 1.261, 6.475, 30.23], ["Si", 1.261, 11.528, 30.418], ["Si", 1.234, 1.234, 30.565], ["Ni", 2.783, 4.747, 30.201], ["Ni", 2.854, 9.854, 30.227], ["Ni", 2.68, 14.89, 30.364], ["Ni", 3.427, 7.332, 30.241], ["Ni", 3.452, 12.337, 30.521], ["Ni", 3.4, 2.098, 30.235], ["Si", 2.224, 3.149, 31.946], ["Si", 2.23, 8.248, 31.95], ["Si", 2.158, 13.351, 32.056], ["Si", 3.986, 5.709, 31.924], ["Si", 4.012, 10.723, 32.022], ["Si", 3.988, 0.556, 31.968], ["Ni", 5.486, 2.292, 32.052], ["Ni", 0.022, 7.382, 31.952], ["Ni", 0.005, 12.429, 32.096], ["Ni", 0.706, 4.848, 31.974], ["Ni", 0.708, 9.895, 32.034], ["Ni", 0.668, 15.051, 32.096], ["Si", 4.945, 3.884, 33.679], ["Si", 4.953, 8.942, 33.693], ["Si", 4.904, 14.104, 33.722], ["Si", 1.246, 6.421, 33.666], ["Si", 1.282, 11.499, 33.725], ["Si", 1.272, 1.304, 33.7], ["Ni", 2.766, 4.726, 33.656], ["Ni", 2.769, 9.806, 33.703], ["Ni", 2.745, 14.989, 33.698], ["Ni", 3.439, 7.264, 33.657], ["Ni", 3.444, 12.388, 33.7], ["Ni", 3.443, 2.164, 33.676], ["Si", 3.541, 15.223, 28.287], ["Ni", 2.311, 11.99, 28.393]]}, "forms_with_N_moved_into_an_interface": {"method": "A separate search moved N from the plane just beneath either Ta face into the interface, and left vacancies. An N counts as moved if it ends beyond the outer Ta plane's mean height. In 495 relaxations, the learned potentials PET-MAD-XS and PET-MAD varied how many moved, their places and the crystals' translation. r²SCAN relaxed their lowest form for 4 counts of moved N. The share between the two faces is the potentials' choice, and an energy covers both. N wasn't taken from deeper planes or dissolved in a neighbour, so a lower form may well exist, and no barrier was calculated. The single points, transmissions and partings are made as for the given form, and the last two only where this one is lower.", "r²SCAN_energy_over_the_lowest_ideal_form_on_the_relaxations'_k_points_J_m2": {"1 N at the lower face and 0 at the upper": -0.02, "1 N at the lower face and 2 at the upper": -0.12, "2 N at the lower face and 2 at the upper": -0.12, "3 N at the lower face and 2 at the upper": -0.1}, "the_lowest": {"form": "At lower NiSi | TaN, 2 N, for a plane's 10, lie 1.0 Å beyond the mean height of the TaN's outer Ta plane, and 1.8 to 1.9 Å from the nearest atom (Si) of the other material. At TaN | upper NiSi, 2 N, for a plane's 10, lie 1.0 Å beyond the mean height of the TaN's outer Ta plane, and 1.8 to 1.9 Å from the nearest atom (Si) of the other material.", "single_point_energy_over_the_given_form_J_m2": {"r²SCAN": -0.12, "PBEsol": 0.0, "RPBE": -0.08}, "specific_resistance_fOhm_m2": {"r²SCAN": 4.66, "PBEsol": 4.29, "LAK": 4.96}, "work_of_adhesion_with_the_moved_N_left_on_the_TaN_J_m2": {"lower NiSi | TaN": {"r²SCAN": 3.29, "PBEsol": 3.55, "RPBE": 2.65}, "TaN | upper NiSi": {"r²SCAN": 3.29, "PBEsol": 3.55, "RPBE": 2.65}}, "notes": ["Its work is counted to a bare face that keeps that N, whereas the given form's is counted to the ideal one. So it can be the smaller though this stack is lower, and a cut that takes the N from the TaN wasn't tried.", "The TaN's distortion and the other material's face can change too, so the changes in energy and resistance needn't be the moved N's alone."], "structure": {"about": "The relaxed slab. Its first 36 atoms and its next 36 are perfect crystal, which the lower and the upper lead continue.", "cell_A": [[5.5084, 0.0, 0.0], [0.0, 15.4037, 0.0], [0.0, 0.0, 46.0]], "atoms_A": [["Si", 1.246, 4.18, 9.857], ["Si", 1.246, 14.449, 9.857], ["Si", 1.246, 9.314, 9.857], ["Si", 4.936, 1.612, 9.857], ["Si", 4.936, 11.881, 9.857], ["Si", 4.936, 6.747, 9.857], ["Ni", 3.433, 5.055, 9.857], ["Ni", 3.433, 15.324, 9.857], ["Ni", 3.433, 10.189, 9.857], ["Ni", 2.749, 2.487, 9.857], ["Ni", 2.749, 12.756, 9.857], ["Ni", 2.749, 7.622, 9.857], ["Si", 4.0, 3.443, 8.179], ["Si", 4.0, 13.713, 8.179], ["Si", 4.0, 8.578, 8.179], ["Si", 2.182, 0.876, 8.179], ["Si", 2.182, 11.145, 8.179], ["Si", 2.182, 6.011, 8.179], ["Ni", 0.678, 2.568, 8.179], ["Ni", 0.678, 12.838, 8.179], ["Ni", 0.678, 7.703, 8.179], ["Ni", -0.005, 0.001, 8.179], ["Ni", -0.005, 10.27, 8.179], ["Ni", -0.005, 5.136, 8.179], ["Si", 1.246, 4.18, 6.5], ["Si", 1.246, 14.449, 6.5], ["Si", 1.246, 9.314, 6.5], ["Si", 4.936, 1.612, 6.5], ["Si", 4.936, 11.881, 6.5], ["Si", 4.936, 6.747, 6.5], ["Ni", 3.433, 5.055, 6.5], ["Ni", 3.433, 15.324, 6.5], ["Ni", 3.433, 10.189, 6.5], ["Ni", 2.749, 2.487, 6.5], ["Ni", 2.749, 12.756, 6.5], ["Ni", 2.749, 7.622, 6.5], ["Ni", 5.233, 13.029, 35.417], ["Ni", 5.233, 7.895, 35.417], ["Ni", 5.233, 2.76, 35.417], ["Ni", 0.408, 0.193, 35.417], ["Ni", 0.408, 10.462, 35.417], ["Ni", 0.408, 5.327, 35.417], ["Si", 1.911, 13.904, 35.417], ["Si", 1.911, 8.77, 35.417], ["Si", 1.911, 3.635, 35.417], ["Si", 3.73, 1.068, 35.417], ["Si", 3.73, 11.337, 35.417], ["Si", 3.73, 6.202, 35.417], ["Ni", 2.479, 0.112, 37.095], ["Ni", 2.479, 10.381, 37.095], ["Ni", 2.479, 5.246, 37.095], ["Ni", 3.162, 2.679, 37.095], ["Ni", 3.162, 12.948, 37.095], ["Ni", 3.162, 7.813, 37.095], ["Si", 4.666, 14.64, 37.095], ["Si", 4.666, 9.506, 37.095], ["Si", 4.666, 4.371, 37.095], ["Si", 0.976, 1.804, 37.095], ["Si", 0.976, 12.073, 37.095], ["Si", 0.976, 6.938, 37.095], ["Ni", 5.233, 13.029, 38.774], ["Ni", 5.233, 7.895, 38.774], ["Ni", 5.233, 2.76, 38.774], ["Ni", 0.408, 0.193, 38.774], ["Ni", 0.408, 10.462, 38.774], ["Ni", 0.408, 5.327, 38.774], ["Si", 1.911, 13.904, 38.774], ["Si", 1.911, 8.77, 38.774], ["Si", 1.911, 3.635, 38.774], ["Si", 3.73, 1.068, 38.774], ["Si", 3.73, 11.337, 38.774], ["Si", 3.73, 6.202, 38.774], ["Si", 1.196, 4.256, 16.77], ["Si", 1.296, 14.386, 16.778], ["Si", 1.692, 8.788, 16.657], ["Si", 5.089, 1.559, 16.817], ["Si", 4.757, 11.628, 16.527], ["Si", 3.739, 5.852, 16.652], ["Ni", 4.543, 3.78, 16.956], ["Ni", 3.535, 15.339, 16.643], ["Ni", 3.727, 9.624, 16.621], ["Ni", 2.516, 2.448, 16.536], ["Ni", 2.804, 12.82, 16.433], ["Ni", 1.586, 6.445, 16.82], ["Si", 3.896, 3.391, 14.837], ["Si", 4.087, 13.75, 14.919], ["Si", 4.027, 8.612, 14.638], ["Si", 2.205, 0.85, 14.972], ["Si", 2.354, 11.069, 14.929], ["Si", 2.141, 6.058, 14.678], ["Ni", 0.583, 2.595, 14.956], ["Ni", 0.715, 12.796, 15.023], ["Ni", 0.679, 7.753, 14.786], ["Ni", 0.065, 0.021, 15.033], ["Ni", 0.066, 10.253, 14.806], ["Ni", 5.435, 5.177, 14.956], ["Si", 1.179, 4.15, 13.261], ["Si", 1.239, 14.427, 13.306], ["Si", 1.299, 9.343, 13.17], ["Si", 4.933, 1.597, 13.274], ["Si", 5.018, 11.919, 13.253], ["Si", 4.915, 6.694, 13.193], ["Ni", 3.405, 4.984, 13.177], ["Ni", 3.438, 15.313, 13.249], ["Ni", 3.477, 10.251, 13.12], ["Ni", 2.698, 2.442, 13.187], ["Ni", 2.796, 12.767, 13.253], ["Ni", 2.739, 7.617, 13.097], ["Si", 3.99, 3.407, 11.527], ["Si", 4.003, 13.717, 11.55], ["Si", 4.047, 8.586, 11.494], ["Si", 2.178, 0.848, 11.541], ["Si", 2.178, 11.19, 11.506], ["Si", 2.148, 5.969, 11.509], ["Ni", 0.659, 2.554, 11.551], ["Ni", 0.688, 12.871, 11.537], ["Ni", 0.687, 7.7, 11.515], ["Ni", 0.007, 0.002, 11.576], ["Ni", 0.013, 10.305, 11.522], ["Ni", 5.482, 5.114, 11.526], ["Ta", 0.26, 12.404, 18.963], ["Ta", 2.998, 13.919, 18.954], ["Ta", 0.232, 0.021, 18.991], ["Ta", 2.998, 1.535, 18.904], ["Ta", 0.294, 3.021, 19.07], ["Ta", 2.934, 4.61, 18.835], ["Ta", 0.096, 6.111, 18.955], ["Ta", 3.039, 7.761, 18.703], ["Ta", 0.173, 9.345, 18.813], ["Ta", 2.976, 10.876, 18.927], ["N", 1.14, 13.913, 20.232], ["N", 3.88, 0.058, 20.215], ["N", 1.151, 1.579, 17.908], ["N", 3.852, 3.076, 20.165], ["N", 1.211, 4.687, 20.191], ["N", 3.705, 6.222, 20.168], ["N", 1.175, 7.738, 19.876], ["N", 3.838, 9.242, 20.143], ["N", 1.173, 10.807, 20.197], ["N", 3.961, 12.435, 17.945], ["Ta", 2.243, 12.366, 21.308], ["Ta", 4.699, 13.757, 21.332], ["Ta", 2.001, 0.145, 21.416], ["Ta", 4.978, 1.551, 21.359], ["Ta", 1.969, 2.994, 21.341], ["Ta", 4.794, 4.675, 21.247], ["Ta", 1.913, 6.341, 21.431], ["Ta", 4.904, 7.694, 21.276], ["Ta", 1.961, 9.114, 21.361], ["Ta", 4.736, 10.932, 21.229], ["N", 2.98, 13.895, 22.707], ["N", 0.035, 15.368, 22.659], ["N", 3.131, 1.669, 22.626], ["N", 0.187, 3.162, 22.701], ["N", 2.964, 4.635, 22.574], ["N", 0.02, 6.128, 22.649], ["N", 3.116, 7.832, 22.615], ["N", 0.172, 9.306, 22.567], ["N", 2.914, 10.805, 22.628], ["N", 0.237, 12.395, 22.646], ["Ta", 3.924, 12.268, 24.044], ["Ta", 1.191, 14.086, 23.914], ["Ta", 3.756, 0.102, 23.999], ["Ta", 1.238, 1.455, 23.843], ["Ta", 3.865, 3.122, 24.028], ["Ta", 1.182, 4.803, 23.934], ["Ta", 3.681, 6.246, 23.916], ["Ta", 1.15, 7.652, 23.859], ["Ta", 3.96, 9.443, 23.942], ["Ta", 0.908, 10.834, 23.965], ["N", 4.822, 13.959, 25.131], ["N", 1.978, 0.059, 25.398], ["N", 4.956, 1.574, 25.107], ["N", 1.94, 3.11, 25.084], ["N", 4.807, 4.722, 25.11], ["N", 2.001, 6.22, 27.368], ["N", 4.779, 7.739, 25.06], ["N", 2.011, 9.288, 25.042], ["N", 4.698, 10.766, 27.329], ["N", 1.979, 12.394, 25.077], ["Ta", 0.175, 12.325, 26.346], ["Ta", 2.979, 13.856, 26.463], ["Ta", 0.115, 0.036, 26.572], ["Ta", 3.056, 1.686, 26.319], ["Ta", 0.218, 3.188, 26.44], ["Ta", 2.857, 4.777, 26.205], ["Ta", 0.153, 6.262, 26.371], ["Ta", 2.919, 7.777, 26.284], ["Ta", 0.152, 9.283, 26.32], ["Ta", 2.891, 10.797, 26.311], ["Si", 5.051, 7.759, 16.815], ["Ni", 1.305, 10.97, 16.926], ["Si", 1.958, 3.547, 28.506], ["Si", 1.857, 8.821, 28.496], ["Si", 1.463, 14.418, 28.62], ["Si", 3.573, 6.245, 28.457], ["Si", 3.904, 11.579, 28.745], ["Si", 4.92, 1.95, 28.624], ["Ni", 4.12, 4.024, 28.32], ["Ni", 5.127, 7.867, 28.633], ["Ni", 4.937, 13.58, 28.655], ["Ni", 0.639, 5.355, 28.741], ["Ni", 0.35, 10.388, 28.84], ["Ni", 1.565, 1.358, 28.454], ["Si", 4.768, 4.417, 30.439], ["Si", 4.575, 9.461, 30.355], ["Si", 4.637, 14.6, 30.636], ["Si", 0.95, 6.957, 30.303], ["Si", 0.799, 12.141, 30.344], ["Si", 1.015, 1.751, 30.596], ["Ni", 2.573, 5.213, 30.321], ["Ni", 2.439, 10.415, 30.25], ["Ni", 2.476, 0.055, 30.488], ["Ni", 3.089, 7.786, 30.242], ["Ni", 3.087, 12.959, 30.465], ["Ni", 3.228, 2.632, 30.321], ["Si", 1.976, 3.66, 32.015], ["Si", 1.917, 8.787, 31.968], ["Si", 1.857, 13.87, 32.103], ["Si", 3.731, 6.213, 32.001], ["Si", 3.645, 11.295, 32.019], ["Si", 3.749, 1.115, 32.082], ["Ni", 5.259, 2.826, 32.098], ["Ni", 5.226, 7.901, 32.025], ["Ni", 5.187, 12.963, 32.153], ["Ni", 0.458, 5.368, 32.088], ["Ni", 0.359, 10.447, 32.02], ["Ni", 0.416, 0.193, 32.177], ["Si", 4.675, 4.405, 33.748], ["Si", 4.662, 9.499, 33.725], ["Si", 4.618, 14.63, 33.781], ["Si", 0.979, 6.964, 33.733], ["Si", 0.978, 12.026, 33.767], ["Si", 1.008, 1.843, 33.766], ["Ni", 2.497, 5.259, 33.724], ["Ni", 2.469, 10.346, 33.737], ["Ni", 2.469, 0.111, 33.76], ["Ni", 3.149, 7.81, 33.699], ["Ni", 3.143, 12.911, 33.753], ["Ni", 3.182, 2.698, 33.748], ["Si", 3.611, 0.041, 28.459], ["Ni", 1.848, 12.236, 28.347]]}}}, "run_times": ["r²SCAN relaxation of a bulk crystal, in our DFT code, 2 runs (2 to 8 atoms): 6 to 35 s each on 8 vCPUs (AMD EPYC).", "r²SCAN relaxation of the bulk crystals on their common plane lattice, in our DFT code (2 atoms): 113 s on 16 vCPUs (AMD EPYC).", "search for the stack's forms with the learned potentials PET-MAD-XS and PET-MAD, 4 runs (242 atoms): 1,452 to 5,537 s each on 16 vCPUs (AMD EPYC, Intel Xeon).", "r²SCAN relaxation of the stack, in our DFT code, 6 runs (238 to 242 atoms): 40 to 58 s each on one H100.", "r²SCAN single point of a strained bulk crystal, in our DFT code (8 atoms): 67 s on 16 vCPUs (AMD EPYC).", "r²SCAN relaxation of the stack, in our DFT code, 5 runs (240 to 246 atoms): 46 to 67 s each on one H200.", "r²SCAN single point, in our DFT code, 4 runs (156 to 242 atoms): 156 to 182 s each on one H100.", "r²SCAN single point, in our DFT code, 3 runs (84 to 242 atoms): 95 to 153 s each on one H200.", "r²SCAN relaxation of one of the parted halves, in our DFT code, 2 runs (84 to 156 atoms): 14 to 29 s each on one H200.", "PBEsol relaxation of a bulk crystal, in our DFT code (8 atoms): 32 s on 16 vCPUs (AMD EPYC).", "PBEsol single point, in our DFT code, 3 runs (84 to 242 atoms): 21 to 77 s each on one H200.", "RPBE relaxation of a bulk crystal, in our DFT code (8 atoms): 27 s on 16 vCPUs (AMD EPYC).", "RPBE single point, in our DFT code, 3 runs (84 to 242 atoms): 22 to 89 s each on one H200.", "PBEsol single point of a strained bulk crystal, in our DFT code (8 atoms): 49 s on 16 vCPUs (AMD EPYC).", "RPBE single point of a strained bulk crystal, in our DFT code (8 atoms): 42 s on 16 vCPUs (AMD EPYC).", "r²SCAN transmission in our DFT code, 2 runs (386 atoms): 219 to 220 s each on one H200.", "PBEsol transmission in our DFT code (386 atoms): 236 s on one H200.", "LAK transmission in our DFT code (386 atoms): 249 s on one H200.", "search for forms with N moved into an interface with the learned potentials PET-MAD-XS and PET-MAD (242 atoms): 1,826 s on 16 vCPUs (Intel Xeon).", "PBEsol single point, in our DFT code, 3 runs (156 to 242 atoms): 68 to 90 s each on one H100.", "RPBE single point, in our DFT code, 3 runs (156 to 242 atoms): 72 to 99 s each on one H100.", "r²SCAN relaxation of one of the parted halves, in our DFT code, 4 runs (84 to 156 atoms): 16 to 58 s each on one H100.", "r²SCAN single point, in our DFT code, 2 runs (84 atoms): 1,426 to 1,434 s each on 16 vCPUs (Intel Xeon).", "PBEsol single point, in our DFT code, 2 runs (84 atoms): 477 to 821 s each on 16 vCPUs (AMD EPYC 9755, Intel Xeon).", "RPBE single point, in our DFT code, 2 runs (84 atoms): 681 to 1,118 s each on 16 vCPUs (AMD EPYC 9755, Intel Xeon).", "r²SCAN transmission in our DFT code (386 atoms): 262 s on one H100.", "PBEsol transmission in our DFT code (386 atoms): 171 s on one H100.", "LAK transmission in our DFT code (386 atoms): 326 s on one H100."]}